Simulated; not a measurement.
{"material": "amorphous Si₉₃H₇ at 2.326 g/cm³", "family": "covalent amorphous films", "design": {"base": "Si", "second": "H", "second_percent": 7, "third": null, "third_percent": 0, "fourth": null, "fourth_percent": 0, "packing": 101}, "nominal_atomic_percent": {"H": 7.0, "Si": 93.0}, "method": "One cell of this glass, which learned potentials quenched from the melt and DFT then relaxed. One cell's values scatter about the glass's. Springs hindered gas molecules from forming while it was hot, and where there is Si they also hinder any O from bonding to C or H. The density is an input. So fast a quench leaves far more dangling bonds than a real film has, and the composition may really crystallise or unmix. VASP then calculated the cells in r²SCAN+rVV10 at one k-point, without spin. A cell counts as relaxed if no force is over 0.15 eV/Å. A learned potential proposes how the ions follow a strain or a field, and directions in which it slides are pinned. That can leave one cell's modulus a fifth too high. The moduli are Voigt's averages, an upper bound. Neighbours are counted within 0.4 Å of the sum of their covalent radii but not across four-membered rings, and their means are over the atoms other than hydrogen. The mean bond length averages each kind of bond's median, and leaves out bonds to hydrogen. The formation energy is from the elements' crystals and molecules, whose runs had their own cutoff and k-meshes, with no correction. The electrons' responses are plain r²SCAN's. The spectrum is of independent electrons on a finer mesh, with the empty bands raised by HSE06's shift. The index is at 633 nm, from ε∞ in a finite field, with that spectrum's dispersion. A defect's absorption can pull a cell's index below √ε∞.", "check_against_measurements": {"summary": "Against measurements on deposited films, at their measured densities, this method's mean error, and its root-mean-square error in a change, were: Young's modulus 15% high and 31% (9 cases, and 4 with no value); index 31% high and 76% (10 cases, and 7 with no value); dielectric constant κ 4% low and 23% (13 cases, and 1 with no value). Over amorphous materials of all sorts, they were 1% high and 2% for 50 bond lengths, and 1% high and 13% for 53 coordination numbers. The index did no better than predicting no change. No formation energy or thermal conductivity was compared.", "properties": {"Young's modulus": {"bar": "missed, with an error in a change of 31%, against a bar of 22% and 143% for predicting no change", "least_change_taken_as_resolved": "37%"}, "dielectric constant κ": {"bar": "missed, with an error in a change of 23%, against a bar of 15% and 40% for predicting no change", "least_change_taken_as_resolved": "27%"}, "mean bond length": {"bar": "missed, with an error in a change of 2.7% among films, against a bar of 2% and 22% for predicting no change", "least_change_taken_as_resolved": "4%"}, "mean coordination number": {"bar": "missed, with an error in a change of 13% (15% among films), against a bar of 10% and 69% for predicting no change", "least_change_taken_as_resolved": "17%"}}, "failed": {"refractive index": "an error in a change of 76%, against a bar of 3.5% and 18% for predicting no change"}}, "atoms_in_the_cell": {"H": 8, "Si": 100}, "density_g_per_cm3": 2.326, "youngs_modulus_gpa": 114.898, "mean_coordination": 3.98, "mean_bond_length_angstrom": 2.35, "formation_energy_ev_per_atom": 0.26, "pressure_gpa": 1.299, "bulk_modulus_gpa": 77.711, "shear_modulus_gpa": 45.828, "failures": [], "structure_from_the_learned_potential": {"cubic_cell_side_angstrom": 12.622, "positions_angstrom": {"H": [[6.574, 4.583, 4.019], [1.014, 2.746, 8.695], [12.484, 0.427, 8.124], [10.514, 3.226, 5.727], [11.889, 1.771, 4.298], [4.03, 10.288, 3.946], [11.277, 2.133, 7.121], [7.297, 0.555, 1.688]], "Si": [[7.56, 5.669, 3.781], [9.656, 10.915, 9.517], [2.402, 0.272, 3.794], [7.082, 9.21, 11.782], [0.253, 4.442, 3.999], [6.296, 5.451, 0.161], [4.761, 8.582, 11.926], [1.109, 10.096, 5.339], [8.135, 1.881, 5.308], [7.867, 1.896, 1.335], [4.078, 3.596, 7.952], [0.259, 3.245, 1.783], [3.038, 11.308, 0.786], [5.998, 3.271, 0.916], [8.163, 5.52, 11.303], [0.482, 8.247, 0.76], [5.048, 2.272, 11.611], [5.34, 4.68, 6.332], [8.618, 5.669, 7.419], [10.907, 5.75, 7.255], [4.569, 5.414, 11.18], [9.282, 8.726, 5.549], [0.093, 6.807, 10.069], [6.69, 6.866, 2.044], [4.385, 3.091, 2.562], [9.588, 6.851, 12.535], [7.806, 6.982, 5.677], [8.14, 8.29, 0.97], [5.723, 6.938, 6.623], [4.585, 0.909, 3.233], [8.841, 8.817, 10.14], [7.51, 3.743, 6.627], [11.76, 10.848, 4.284], [4.83, 1.39, 7.27], [11.475, 3.426, 10.561], [10.178, 12.51, 11.317], [3.948, 7.887, 1.532], [11.39, 10.142, 7.975], [1.498, 1.35, 5.707], [6.517, 10.431, 3.058], [2.729, 1.974, 11.347], [1.964, 4.724, 7.482], [5.343, 8.37, 3.283], [4.604, 10.18, 6.616], [1.569, 1.522, 9.355], [1.909, 3.638, 5.37], [2.695, 0.547, 7.521], [6.248, 11.388, 12.165], [3.949, 4.471, 4.405], [1.39, 12.613, 1.747], [2.934, 6.07, 2.818], [6.668, 0.792, 8.681], [12.296, 0.99, 10.868], [12.459, 4.858, 8.815], [1.015, 10.156, 8.843], [11.131, 8.054, 6.844], [8.464, 10.876, 6.169], [2.581, 4.514, 11.944], [0.817, 6.661, 3.766], [2.575, 10.531, 3.697], [7.718, 11.36, 8.307], [7.834, 6.812, 9.356], [9.132, 2.416, 3.205], [5.954, 0.972, 5.166], [10.379, 9.129, 3.542], [5.449, 3.746, 9.819], [9.1, 3.495, 10.493], [6.602, 0.685, 10.995], [8.61, 1.591, 11.759], [2.238, 9.38, 1.704], [6.335, 11.284, 5.234], [5.787, 7.728, 8.776], [2.823, 12.054, 11.254], [10.718, 11.653, 6.183], [0.949, 1.582, 0.182], [7.495, 2.981, 8.819], [11.726, 7.491, 2.45], [11.954, 9.781, 12.106], [1.892, 7.972, 9.102], [5.751, 10.07, 8.702], [10.458, 11.194, 0.665], [11.829, 12.129, 2.321], [10.591, 5.677, 1.561], [3.957, 7.377, 10.144], [2.525, 4.08, 1.595], [11.959, 4.543, 0.082], [4.162, 8.123, 5.523], [0.917, 6.182, 12.134], [2.389, 10.941, 7.119], [0.673, 11.304, 10.832], [4.57, 10.646, 10.728], [5.187, 11.787, 1.661], [2.341, 7.067, 6.953], [9.547, 4.675, 3.351], [11.355, 1.702, 2.905], [12.01, 0.892, 6.779], [8.819, 10.136, 2.124], [10.878, 8.036, 10.993], [0.573, 7.888, 5.731], [10.935, 4.562, 5.219]]}}, "structure_relaxed_by_dft": {"cubic_cell_side_angstrom": 12.622, "positions_angstrom": {"H": [[6.581, 4.598, 4.029], [0.952, 2.699, 8.617], [12.543, 0.403, 8.118], [10.554, 3.203, 5.743], [11.922, 1.746, 4.334], [4.036, 10.308, 4.01], [11.319, 2.138, 7.156], [7.316, 0.577, 1.693]], "Si": [[7.582, 5.681, 3.794], [9.668, 10.893, 9.509], [2.424, 0.26, 3.794], [7.052, 9.217, 11.774], [0.277, 4.465, 4.06], [6.288, 5.472, 0.163], [4.728, 8.559, 11.894], [1.119, 10.089, 5.325], [8.217, 1.788, 5.372], [7.893, 1.918, 1.339], [4.088, 3.612, 7.946], [0.245, 3.291, 1.833], [3.02, 11.303, 0.779], [6.01, 3.281, 0.904], [8.147, 5.532, 11.31], [0.436, 8.271, 0.773], [5.04, 2.241, 11.619], [5.38, 4.654, 6.33], [8.626, 5.631, 7.399], [10.917, 5.755, 7.261], [4.565, 5.396, 11.167], [9.27, 8.743, 5.573], [0.075, 6.818, 10.054], [6.696, 6.87, 2.071], [4.401, 3.09, 2.556], [9.572, 6.873, 12.538], [7.821, 6.988, 5.694], [8.126, 8.298, 0.974], [5.739, 6.915, 6.642], [4.604, 0.912, 3.221], [8.797, 8.796, 10.117], [7.539, 3.702, 6.616], [11.771, 10.848, 4.271], [4.836, 1.396, 7.284], [11.464, 3.492, 10.57], [10.168, 12.507, 11.305], [3.908, 7.894, 1.484], [11.398, 10.148, 7.96], [1.52, 1.339, 5.706], [6.473, 10.422, 3.064], [2.723, 1.985, 11.325], [1.98, 4.733, 7.467], [5.295, 8.345, 3.251], [4.614, 10.176, 6.612], [1.498, 1.516, 9.359], [1.965, 3.616, 5.357], [2.704, 0.539, 7.54], [6.254, 11.405, 12.175], [3.995, 4.484, 4.392], [1.391, 0.0, 1.76], [2.932, 6.064, 2.802], [6.682, 0.789, 8.685], [12.241, 1.103, 10.944], [12.481, 4.855, 8.808], [1.022, 10.16, 8.818], [11.124, 8.054, 6.846], [8.464, 10.901, 6.164], [2.557, 4.547, 11.939], [0.814, 6.682, 3.711], [2.591, 10.526, 3.692], [7.72, 11.348, 8.314], [7.819, 6.773, 9.333], [9.125, 2.418, 3.242], [5.969, 1.002, 5.163], [10.363, 9.121, 3.554], [5.45, 3.719, 9.827], [9.083, 3.506, 10.51], [6.61, 0.67, 10.998], [8.613, 1.599, 11.754], [2.209, 9.393, 1.684], [6.318, 11.304, 5.236], [5.772, 7.712, 8.793], [2.85, 12.061, 11.254], [10.711, 11.664, 6.161], [0.991, 1.601, 0.203], [7.498, 2.977, 8.816], [11.668, 7.48, 2.433], [11.902, 9.8, 12.105], [1.878, 7.967, 9.07], [5.756, 10.056, 8.714], [10.427, 11.225, 0.68], [11.831, 12.135, 2.316], [10.553, 5.658, 1.542], [3.919, 7.333, 10.123], [2.527, 4.063, 1.588], [11.966, 4.572, 0.085], [4.195, 8.096, 5.535], [0.91, 6.223, 12.13], [2.399, 10.944, 7.106], [0.748, 11.229, 10.85], [4.583, 10.651, 10.724], [5.169, 11.782, 1.645], [2.341, 7.078, 6.902], [9.553, 4.674, 3.366], [11.352, 1.698, 2.948], [12.032, 0.89, 6.778], [8.794, 10.144, 2.135], [10.852, 8.055, 10.961], [0.555, 7.885, 5.707], [10.935, 4.548, 5.23]]}}, "run_times": ["melt and quenches on learned NEPs in LAMMPS, and an anneal on PET-MAD-S 1.6, 6 runs (102 to 108 atoms): 3,244 to 3,639 s each on 4 vCPUs (AMD EPYC).", "r²SCAN+rVV10 relaxation in VASP, 6 runs (102 to 108 atoms): 194 to 645 s each on 16 vCPUs (AMD EPYC, Intel Xeon).", "r²SCAN response to a field in VASP, 2 runs (102 to 107 atoms): 754 to 1,323 s each on 16 vCPUs (AMD EPYC).", "r²SCAN+rVV10 force constants in VASP, 2 runs (102 to 107 atoms): 395 to 479 s each on 16 vCPUs (AMD EPYC).", "r²SCAN+rVV10 elastic constants in VASP, 6 runs (102 to 108 atoms): 352 to 763 s each on 16 vCPUs (AMD EPYC, Intel Xeon).", "HSE06 levels in VASP, 4 runs (102 to 107 atoms): 36 to 84 s each on 16 vCPUs (AMD EPYC).", "r²SCAN optical spectrum in VASP, 4 runs (102 to 107 atoms): 187 to 434 s each on 16 vCPUs (AMD EPYC, Intel Xeon).", "r²SCAN response to a field in VASP, with no result, 2 runs: 39 to 48 s each on 16 vCPUs (AMD EPYC, Intel Xeon)."]}